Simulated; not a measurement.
{"formula": "YTiC2", "space_group": "P6_3/mmc", "property": "orbital make-up of the electronic states", "method": {"name": "r²SCAN, with Löwdin's projections of the states", "program": "our DFT code", "known_error": "In our tests on 61 crystals, our DFT code and VASP agreed within 0.05 eV on a centre and 1 point on a share nine times in ten, but another choice of orbitals often changes a share by 10 to 60% of itself, and typically moves a centre by 0.1 eV, or by 0.3 for an early metal's d and 0.7 for a metal's p."}, "notes": ["Our DFT code projects the states on free atoms' orbitals, made orthogonal by Löwdin's method, and our own script averages over energy, so counts and shares are approximate.", "A shell's centre is the mean energy of the middle 80% of its filled states, over all its element's atoms, and its marks are the means around their 10% and 90% points. Its count includes its share of the bonds, so a formally empty shell has one too.", "Energies are from the Fermi level, and states are counted down to −17 eV. A shell may have gaps between its marks, so its centre is a mean and needn't be a level. Weight in a distant band can pull a mark far out, and the centre too.", "Densities of states are of both spins, and are converged to about 5%, except beside narrow peaks and in dips. Those at the Fermi level are averaged over about 0.1 eV, so beside a steep edge they take in its tail.", "The rest of the states lies in shells that aren't named, such as most elements' outer s, or in no orbital, as between the atoms. Most metals' empty p shells aren't projected on, so their neighbours' counts and shares take in part of that weight.", "The d shell of Y is wide enough to take in part of the neighbours' states, so its weight in the filled states and at the Fermi level can be too high."], "structure": {"cell": {"a": 3.485, "c": 9.81}, "sites": [["Y", "2a", 0, 0, 0], ["Ti", "2c", "1/3", "2/3", 0.25], ["C", "4f", "1/3", "2/3", 0.6682]], "relaxed_in": "r²SCAN", "starting_structure": "a calculated one from the Open Quantum Materials Database"}, "values": {"filled_shells": {"Y 4d": {"electrons_per_atom": 2.0, "centre_eV": -2.86, "lower_mark_eV": -8.7, "upper_mark_eV": -0.4}, "Ti 3d": {"electrons_per_atom": 2.7, "centre_eV": -2.63, "lower_mark_eV": -8.0, "upper_mark_eV": -0.4}, "C 2p": {"electrons_per_atom": 3.3, "centre_eV": -3.71, "lower_mark_eV": -7.7, "upper_mark_eV": -1.4}}, "states_at_the_fermi_level_per_eV_per_atom": 0.33, "mean_states_per_eV_per_atom_in_ranges_from_the_fermi_level": {"−1.5 to 0 eV": 0.5, "−0.3 to 0 eV": 0.34, "0 to 0.3 eV": 0.32, "0 to 1.5 eV": 0.3}, "shares_at_the_fermi_level_percent": {"Ti 3d": 48, "Y 4d": 41, "C 2p": 7, "the rest": 4}, "states_at_the_fermi_level_per_eV_per_atom_of_its_element": {"Y 4d": 0.53, "Ti 3d": 0.63, "C 2p": 0.046}}, "ground_state": {"method": "r²SCAN", "program": "our DFT code", "energy_above_hull_meV_per_atom": 68, "magnetic_order": "none"}, "notes_on_the_results": {"notes": ["Within 1.5 eV of the Fermi level the density of states, per eV and atom and averaged over about 0.1 eV, is highest (1.34) at −1.40 eV. It stays above half of that from −1.63 to −1.18 eV, which reaches beyond those 1.5 eV. Within 1.5 eV of the Fermi level it is lowest (0.21) at +0.50 eV."]}, "run_times": {"this_property": ["Our DFT code, r²SCAN single point with density of states (8 atoms, 576 k-points, 3,388-point k-mesh for the density of states): 25 s on 4 vCPUs (AMD EPYC)."]}}